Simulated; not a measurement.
{"subject": "A step of wet etching: the B–O bond of B(OH)₂–OB(OH)₂, attacked in water by H₃PO₄, with 3 further water molecules", "context": "The cluster is a free molecule that stands for one site of B₂O₃, with no lattice to hold it. The etchant is met in hot phosphoric acid. Clusters and etchants are crossed systematically, so this needn't be a workable etch, and one step's rate isn't a film's etch rate.", "cluster_smiles": "OB(O)[O:2][B:1](O)O", "etchant_smiles": "[OH:3]P(O)(O)=O", "numbered_atoms": "1 is the centre, 2 leaves it, and 3 or an atom like it attacks. Protons on N, O, S and halogens are free to move, so the names are of the starting forms.", "total_charge": 0, "method": {"search": "A learned potential (OrbMol-v2), with a correction for the solvent that we fitted to DFT, searched at random for the complexes, intermediates and saddles, with protons passing directly or by way of the other molecules. It kept only paths on which the named etchant breaks the named bond, though a water may bind the centre too, and which leave the cluster's other bonds whole. So an attack by another of the molecules, on another bond or on a capping group may be faster. Most of that search ran on a quicker network that we taught to copy the potential, which then refined the lowest. All structures are closed shells, so no path by way of radicals, or of the solid's own electrons and holes, was searched.", "structures_and_vibrations": "B3LYP-D4 in PySCF, in a C-PCM continuum of water with SMD's radii (but at least 2 Å for metals), then converged the lowest candidates, followed each saddle downhill to both its ends by relaxations in short steps, and gave the vibrations, by differences of its forces. Its basis is def2-SVP on H to F, and def2-TZVP on heavier atoms without the main groups' f functions, with diffuse functions on N, chalcogens and halogens. Every structure, vibration and energy here is from DFT or beyond. ", "energies": "Final energies are single points by PySCF, in the def2-TZVPD basis with density fitting, in SMD's continuum of water at 25 °C, with SMD18's radii for Br and I and at least 2 Å for each metal. Elements past Kr have def2's scalar-relativistic core potentials, and there is no other relativity, no spin–orbit coupling and no counterpoise correction. The second continuum is C-PCM, with 1.2 times the van der Waals radii (1.32 Å for H, and at least 2.4 Å for metals) and no surface tensions. The values in a vacuum are on the same structures. There most ions with two or more negative charges don't bind their last electrons, which only the basis holds in. CCSD(T) is a composite estimate of its basis limit in a vacuum, with ωB97M-V's solvation energy added: Hartree–Fock in quadruple zeta, MP2's correlation extrapolated from triple and quadruple zeta (both by PySCF), and Psi4's DLPNO-CCSD(T) less its local MP2 in triple zeta, with its normal cut-offs, but for a tight one on pairs and looser ones on triples. The bases are jun-cc-pV(n+d)Z for H, B to F and Al to Cl, cc-pwCVnZ for the d block, and aug-cc-pwCVnZ less its highest diffuse shell for the heavier p block, with core potentials from Cu on. The d block's outer cores and the heavier p block's d shells are correlated, and other cores are frozen. On 14 small reactions of ours, the local approximation was 0.014 eV (0.6% of their mean size) from canonical CCSD(T) on average, and at most 0.04 eV (3%), and bound every complex a little too weakly.", "charges_and_bond_orders": "Charges, Wiberg's bond orders (both in intrinsic atomic orbitals) and frontier levels are ωB97M-V's in SMD. Atoms are numbered by their lines in that point's own structure, and angles are in degrees.", "free_energies": "A free energy adds to each method's energy the zero-point and thermal terms of a rigid rotor and harmonic oscillator, with Grimme's free-rotor entropy for soft modes, at 1 mol/L. Each state is the lowest arrangement that was found for it, with no symmetry number or entropy of conformers, so values are for one bond. Changes of conformer and of hydrogen bonds, the moves of protons away from an intermediate's centre or within the reactants' and products' complexes, and a metal's uptake of water are all taken to be fast.", "barriers_and_rates": "The barrier is the largest rise in free energy along the path, from the separate reactants, their complex, or any intermediate that is reached before that rise's top. B3LYP-D4, with estimated thermal terms, judges which minima off the path are so reached. But where such a minimum seemed deep enough to raise the barrier, and its way in lay within about 30 kJ/mol of that top, ωB97M-V at 25 °C settles it for all methods. Every method's barrier is along the path that is lowest by ωB97M-V, which needn't be its own lowest. Rates are Eyring's, with no tunnelling or recrossing. The continuum is that of pure water at 25 °C at every temperature, which is a rough stand-in for a hot or concentrated bath, and its own entropy is counted in the energy. Bringing molecules together costs a gas's entropy here, so a barrier from the separate reactants probably grows too fast with temperature, by roughly 15 kJ/mol in 100 K, and these rates give no reliable activation energy."}, "known_errors": "These calculations missed their check against measurements, in every method. On 31 measured rates of molecules in water, ωB97M-V's barriers are 13 kJ/mol (17%) off on average, which is over a hundredfold in rate. It orders 49 of 53 clearly different pairs of molecules' rates rightly, but its differences are about as far off as the measured ones are large. Against 19 etch rates of Si, Ge and their compounds, each taken as one site's barrier, it's 27 kJ/mol (30%) off, and orders only 16 of 21 clear pairs rightly, so it doesn't predict selectivities. Its 22 activation energies are 30 kJ/mol (51%) too low on average. No molecule tested an oxidation, fluoride's attack on Si, or any bond of Si or Ge but Si–O, and nothing tested HfO₂, ZrO₂, a low-k film or any III–V compound but AlN. For four reactions of fluoroborates, ωB97M-V's barriers are 16 kJ/mol (17%) off on average. In our own tests, three new searches in place of the one, with an earlier and less thorough way of following them up, moved 102 barriers by 4 kJ/mol (6%) on average, 13 of them by over 10, and by at most 26. Converging and vibrating the structures again in a triple-zeta basis on every atom moved 21 smaller cases' barriers by 1.2 kJ/mol (1.4%) on average, and by at most 4. The forces leave out the grid's response. Adding it, on a finer grid, moved 34 structures' free energies by 0.3 kJ/mol on average (0.4% of a typical barrier), and by at most 3.", "separate_reactants": {"about": "The zero of every level is the cluster alone at 1 mol/L, and the etchant together with its waters at 1 mol/L, each in the continuum.", "cluster": {"centre": "B5", "centre's_charge": 1.0, "centre's_neighbours": [{"atoms": "B5–O4", "group": "O(B), which leaves", "length_ang": 1.382, "bond_order": 0.9, "charge": -0.74, "hydrogen_bonds_accepted": 0}, {"atoms": "B5–O6", "group": "OH", "length_ang": 1.367, "bond_order": 1.02, "charge": -0.75, "hydrogen_bonds_accepted": 0, "angle_from_the_leaving_atom": 124}, {"atoms": "B5–O7", "group": "OH", "length_ang": 1.367, "bond_order": 1.01, "charge": -0.74, "hydrogen_bonds_accepted": 0, "angle_from_the_leaving_atom": 116}], "highest_filled_eV": -11.818, "lowest_empty_eV": 0.534}, "etchant_with_its_waters": {"molecules": "H₃PO₄ + 3 H₂O", "highest_filled_eV": -11.023, "imaginary_modes_counted_as_real_per_cm": ["14i"]}}, "mechanism": "associative: the centre takes a new group, and the bond breaks afterwards", "lowest_path_found": [{"point": "the reactants' complex", "molecules": "B₂H₄O₅ + H₃PO₄ + 3 H₂O", "free_energy_at_25_C_kJ_per_mol": {"ωB97M-V": 24.8, "PBE0-D3(BJ)": 22.7, "r²SCAN-D4": 18.0, "LC-ωPBE-D3(BJ)": 28.1, "ωB97M-V in C-PCM": 19.8}, "energy_without_thermal_terms_by_ωB97M-V_kJ_per_mol": -40.0, "centre": "B5", "centre's_charge": 0.97, "centre's_neighbours": [{"atoms": "B5–O4", "group": "O(B), which leaves", "length_ang": 1.368, "bond_order": 0.93, "charge": -0.73, "hydrogen_bonds_accepted": 0}, {"atoms": "B5–O6", "group": "OH", "length_ang": 1.38, "bond_order": 0.97, "charge": -0.72, "hydrogen_bonds_accepted": 1, "angle_from_the_leaving_atom": 119}, {"atoms": "B5–O7", "group": "OH", "length_ang": 1.361, "bond_order": 1.05, "charge": -0.75, "hydrogen_bonds_accepted": 0, "angle_from_the_leaving_atom": 121}]}, {"point": "saddle 1", "what": "Between the two ends of its descents, B5–O12 forms.", "unstable_mode_per_cm": "195i", "that_mode_mostly_changes": ["B5–O12"], "free_energy_at_25_C_kJ_per_mol": {"ωB97M-V": 42.3, "PBE0-D3(BJ)": 42.5, "r²SCAN-D4": 36.5, "LC-ωPBE-D3(BJ)": 44.4, "ωB97M-V in C-PCM": 40.7}, "energy_without_thermal_terms_by_ωB97M-V_kJ_per_mol": -22.5, "centre": "B5", "centre's_charge": 0.9, "centre's_neighbours": [{"atoms": "B5–O4", "group": "O(B), which leaves", "length_ang": 1.42, "bond_order": 0.82, "charge": -0.74, "hydrogen_bonds_accepted": 0}, {"atoms": "B5–O6", "group": "OH", "length_ang": 1.409, "bond_order": 0.9, "charge": -0.75, "hydrogen_bonds_accepted": 1, "angle_from_the_leaving_atom": 116}, {"atoms": "B5–O7", "group": "OH", "length_ang": 1.402, "bond_order": 0.92, "charge": -0.77, "hydrogen_bonds_accepted": 0, "angle_from_the_leaving_atom": 115}, {"atoms": "B5–O12", "group": "O(P)", "length_ang": 1.857, "bond_order": 0.36, "charge": -0.93, "hydrogen_bonds_accepted": 1, "angle_from_the_leaving_atom": 102}]}, {"point": "intermediate 1", "what": "an adduct", "molecules": "B₂H₇PO₉ + 3 H₂O", "free_energy_at_25_C_kJ_per_mol": {"ωB97M-V": 34.1, "PBE0-D3(BJ)": 31.0, "r²SCAN-D4": 25.1, "LC-ωPBE-D3(BJ)": 31.6, "ωB97M-V in C-PCM": 29.3}, "energy_without_thermal_terms_by_ωB97M-V_kJ_per_mol": -34.1, "centre": "B5", "centre's_charge": 0.88, "centre's_neighbours": [{"atoms": "B5–O4", "group": "O(B), which leaves", "length_ang": 1.456, "bond_order": 0.75, "charge": -0.76, "hydrogen_bonds_accepted": 0}, {"atoms": "B5–O6", "group": "OH", "length_ang": 1.468, "bond_order": 0.78, "charge": -0.73, "hydrogen_bonds_accepted": 2, "angle_from_the_leaving_atom": 111}, {"atoms": "B5–O7", "group": "OH", "length_ang": 1.44, "bond_order": 0.85, "charge": -0.78, "hydrogen_bonds_accepted": 1, "angle_from_the_leaving_atom": 110}, {"atoms": "B5–O12", "group": "O(P)", "length_ang": 1.547, "bond_order": 0.63, "charge": -0.86, "hydrogen_bonds_accepted": 0, "angle_from_the_leaving_atom": 109}]}, {"point": "saddle 2", "what": "Between the two ends of its descents, H28 moves from O13 to O4.", "unstable_mode_per_cm": "572i", "that_mode_mostly_changes": ["O13–H28", "O4–H28"], "free_energy_at_25_C_kJ_per_mol": {"ωB97M-V": 42.9, "PBE0-D3(BJ)": 38.0, "r²SCAN-D4": 31.1, "LC-ωPBE-D3(BJ)": 39.6, "ωB97M-V in C-PCM": 44.7}, "energy_without_thermal_terms_by_ωB97M-V_kJ_per_mol": -19.7, "note": "By ωB97M-V, with the thermal terms, it lies under a neighbouring minimum, and so is no barrier from that side.", "centre": "B5", "centre's_charge": 0.89, "centre's_neighbours": [{"atoms": "B5–O4", "group": "OH(B), which leaves", "length_ang": 1.565, "bond_order": 0.57, "charge": -0.68, "hydrogen_bonds_accepted": 0}, {"atoms": "B5–O6", "group": "OH", "length_ang": 1.437, "bond_order": 0.84, "charge": -0.76, "hydrogen_bonds_accepted": 1, "angle_from_the_leaving_atom": 109}, {"atoms": "B5–O7", "group": "OH", "length_ang": 1.424, "bond_order": 0.89, "charge": -0.79, "hydrogen_bonds_accepted": 0, "angle_from_the_leaving_atom": 108}, {"atoms": "B5–O12", "group": "O(P)", "length_ang": 1.498, "bond_order": 0.7, "charge": -0.86, "hydrogen_bonds_accepted": 0, "angle_from_the_leaving_atom": 105}], "other_changing_bonds": [{"atoms": "O4–H28", "length_ang": 1.203, "bond_order": 0.4}, {"atoms": "O13–H28", "length_ang": 1.208, "bond_order": 0.42}]}, {"point": "intermediate 2", "what": "an adduct", "molecules": "B₂H₇PO₉ + 3 H₂O", "free_energy_at_25_C_kJ_per_mol": {"ωB97M-V": 45.1, "PBE0-D3(BJ)": 43.3, "r²SCAN-D4": 37.1, "LC-ωPBE-D3(BJ)": 44.6, "ωB97M-V in C-PCM": 42.7}, "energy_without_thermal_terms_by_ωB97M-V_kJ_per_mol": -24.0, "centre": "B5", "centre's_charge": 0.9, "centre's_neighbours": [{"atoms": "B5–O4", "group": "OH(B), which leaves", "length_ang": 1.633, "bond_order": 0.49, "charge": -0.64, "hydrogen_bonds_accepted": 0}, {"atoms": "B5–O6", "group": "OH", "length_ang": 1.412, "bond_order": 0.91, "charge": -0.79, "hydrogen_bonds_accepted": 0, "angle_from_the_leaving_atom": 107}, {"atoms": "B5–O7", "group": "OH", "length_ang": 1.424, "bond_order": 0.87, "charge": -0.76, "hydrogen_bonds_accepted": 1, "angle_from_the_leaving_atom": 107}, {"atoms": "B5–O12", "group": "O(P)", "length_ang": 1.479, "bond_order": 0.73, "charge": -0.85, "hydrogen_bonds_accepted": 0, "angle_from_the_leaving_atom": 104}]}, {"point": "saddle 3", "what": "Between the two ends of its descents, B5–O4 breaks.", "unstable_mode_per_cm": "185i", "that_mode_mostly_changes": ["O4–B5"], "free_energy_at_25_C_kJ_per_mol": {"ωB97M-V": 45.7, "PBE0-D3(BJ)": 45.9, "r²SCAN-D4": 39.4, "LC-ωPBE-D3(BJ)": 49.2, "ωB97M-V in C-PCM": 39.0}, "energy_without_thermal_terms_by_ωB97M-V_kJ_per_mol": -21.9, "centre": "B5", "centre's_charge": 0.92, "centre's_neighbours": [{"atoms": "B5–O4", "group": "OH(B), which leaves", "length_ang": 1.922, "bond_order": 0.29, "charge": -0.67, "hydrogen_bonds_accepted": 0}, {"atoms": "B5–O6", "group": "OH", "length_ang": 1.384, "bond_order": 0.97, "charge": -0.77, "hydrogen_bonds_accepted": 0, "angle_from_the_leaving_atom": 101}, {"atoms": "B5–O7", "group": "OH", "length_ang": 1.393, "bond_order": 0.94, "charge": -0.74, "hydrogen_bonds_accepted": 1, "angle_from_the_leaving_atom": 101}, {"atoms": "B5–O12", "group": "O(P)", "length_ang": 1.437, "bond_order": 0.8, "charge": -0.84, "hydrogen_bonds_accepted": 0, "angle_from_the_leaving_atom": 99}]}, {"point": "the products' complex", "molecules": "BH₄PO₆ + BH₃O₃ + 3 H₂O", "free_energy_at_25_C_kJ_per_mol": {"ωB97M-V": 16.2, "PBE0-D3(BJ)": 13.0, "r²SCAN-D4": 9.3, "LC-ωPBE-D3(BJ)": 18.9, "ωB97M-V in C-PCM": 15.5}, "energy_without_thermal_terms_by_ωB97M-V_kJ_per_mol": -47.9, "centre": "B5", "centre's_charge": 0.97, "centre's_neighbours": [{"atoms": "B5–O4", "group": "OH(B), which leaves", "length_ang": 3.421, "bond_order": 0, "charge": -0.72, "hydrogen_bonds_accepted": 1}, {"atoms": "B5–O6", "group": "OH", "length_ang": 1.356, "bond_order": 1.05, "charge": -0.74, "hydrogen_bonds_accepted": 0}, {"atoms": "B5–O7", "group": "OH", "length_ang": 1.361, "bond_order": 1.04, "charge": -0.74, "hydrogen_bonds_accepted": 0}, {"atoms": "B5–O12", "group": "O(P)", "length_ang": 1.404, "bond_order": 0.86, "charge": -0.84, "hydrogen_bonds_accepted": 0}]}], "barrier": {"at_25_C_kJ_per_mol": {"ωB97M-V": 45.7, "PBE0-D3(BJ)": 45.9, "r²SCAN-D4": 39.4, "LC-ωPBE-D3(BJ)": 49.2, "ωB97M-V in C-PCM": 44.7}, "range_over_the_methods_kJ_per_mol": 9.8, "that_range_as_percent_of_ωB97M-V's_barrier": 21, "by_ωB97M-V_it_runs": "from the separate reactants to saddle 3", "its_parts_by_ωB97M-V_kJ_per_mol": {"energy_in_a_vacuum": -132.7, "the_continuum": 110.9, "zero_point_energy": 7.8, "thermal_enthalpy": -3.8, "minus_T_times_entropy": 63.7}, "the_same_rise_by_the_structures'_B3LYP-D4_kJ_per_mol": 44.7}, "rates": [{"celsius": 25, "barrier_by_ωB97M-V_kJ_per_mol": 45.7, "log10_of_the_rate_per_second_with_1_mol_per_L_of_etchant": {"ωB97M-V": 4.8, "PBE0-D3(BJ)": 4.7, "r²SCAN-D4": 5.9, "LC-ωPBE-D3(BJ)": 4.2, "ωB97M-V in C-PCM": 5.0}, "log10_of_the_dilute_rate_constant_from_the_separate_reactants_by_ωB97M-V_L_per_mol_s": 4.8}, {"celsius": 80, "barrier_by_ωB97M-V_kJ_per_mol": 57.4, "log10_of_the_rate_per_second_with_1_mol_per_L_of_etchant": {"ωB97M-V": 4.4, "PBE0-D3(BJ)": 4.4, "r²SCAN-D4": 5.3, "LC-ωPBE-D3(BJ)": 3.9, "ωB97M-V in C-PCM": 4.5}}, {"celsius": 160, "barrier_by_ωB97M-V_kJ_per_mol": 74.2, "log10_of_the_rate_per_second_with_1_mol_per_L_of_etchant": {"ωB97M-V": 4.0, "PBE0-D3(BJ)": 4.0, "r²SCAN-D4": 4.8, "LC-ωPBE-D3(BJ)": 3.6, "ωB97M-V in C-PCM": 4.0}}], "net_reaction": {"about": "That bond's reaction with the neutral reagent, between separate molecules in the continuum with no explicit water, each at 1 mol/L but for water, which is pure. Against eight measured equilibria, ωB97M-V's net reactions are 28 kJ/mol (109%) too favourable for the four in which HF replaces a borate's OH, and 6 (47%) off on average for the rest.", "smiles": "O=P(O)(O)O + OB(O)OB(O)O >> O=P(O)(O)OB(O)O + OB(O)O", "free_energy_at_25_C_kJ_per_mol": {"ωB97M-V": -1.3, "PBE0-D3(BJ)": -1.0, "r²SCAN-D4": -0.6, "LC-ωPBE-D3(BJ)": -2.3, "CCSD(T)": -1.3, "ωB97M-V in C-PCM": 1.1}, "energy_without_thermal_terms_by_ωB97M-V_kJ_per_mol": -3.0}, "other_saddles_or_held_points": {"about": "These are the structures' own B3LYP-D4 energies, with no thermal terms, above the reactants' complex. None is on the paths above.", "list": [{"between": ["the products' complex", "intermediate 1"], "is_a_saddle": true, "energy_kJ_per_mol": 37.4, "changing_bonds_ang": ["O–B 2.04"]}]}, "starts_in_the_search": 8795, "series": ["B(OH)₂ bound to a bridge, in which what changes is the group that leaves", "B(OH)₂–OB(OH)₂ with each etchant"], "structures_ang": {"the separate cluster": ["O -1.681 0.361 0.338", "B -0.535 0.169 1.065", "O -0.560 0.254 2.427", "O 0.640 -0.108 0.405", "B 0.879 -0.234 -0.950", "O -0.086 -0.090 -1.907", "O 2.169 -0.518 -1.303", "H -2.469 0.553 0.869", "H 0.305 0.103 2.837", "H -0.958 0.109 -1.522", "H 2.296 -0.598 -2.260"], "the reactants' complex": ["O -0.701 3.091 1.598", "B -0.860 1.834 1.072", "O -1.770 0.968 1.593", "O -0.111 1.476 -0.029", "B 1.183 1.703 -0.413", "O 2.094 2.107 0.542", "O 1.584 1.493 -1.695", "O 0.629 -1.984 1.701", "P -0.175 -2.085 0.372", "O -0.405 -3.641 0.175", "O -1.515 -1.433 0.373", "O 0.798 -1.581 -0.742", "O -2.644 -0.233 -1.828", "O -0.154 -0.323 -2.798", "O 1.687 0.180 2.575", "H -1.276 3.258 2.361", "H -1.730 0.079 1.162", "H 0.403 -1.152 -1.577", "H 0.915 1.006 -2.228", "H 1.044 -1.087 1.980", "H 0.401 -4.185 0.135", "H 2.995 2.197 0.196", "H -2.336 -0.716 -1.025", "H -3.298 -0.816 -2.242", "H -1.128 -0.256 -2.597", "H -0.073 -0.737 -3.671", "H 1.956 0.866 1.925", "H 2.487 -0.028 3.083"], "saddle 1": ["O 3.374 -0.224 -1.427", "B 2.008 -0.080 -1.450", "O 1.314 -1.076 -2.107", "O 1.409 0.979 -0.840", "B 0.059 1.418 -0.882", "O -0.354 2.225 0.197", "O -0.400 1.790 -2.154", "O 0.144 -1.030 1.552", "P -1.079 -1.049 0.571", "O -1.269 -2.551 0.218", "O -2.380 -0.663 1.335", "O -0.861 -0.176 -0.639", "O 0.832 -3.564 -0.860", "O -2.898 1.820 1.065", "O 0.945 1.284 2.484", "H 3.818 0.505 -0.971", "H 0.354 -0.940 -1.997", "H -2.022 2.094 0.685", "H -1.271 2.211 -2.120", "H 0.449 -0.139 1.914", "H -0.455 -3.002 -0.219", "H 0.129 2.011 1.022", "H 0.652 -4.252 -1.520", "H 1.186 -2.801 -1.367", "H -3.553 2.000 0.372", "H -2.657 0.328 1.233", "H 1.911 1.381 2.532", "H 0.615 1.502 3.370"], "intermediate 1": ["O 1.753 -0.307 -2.370", "B 2.000 0.535 -1.296", "O 3.315 0.622 -0.908", "O 1.020 1.212 -0.646", "B -0.403 0.962 -0.828", "O -1.201 1.812 0.062", "O -0.737 1.054 -2.226", "O 0.565 -0.767 1.802", "P -0.505 -1.363 0.846", "O -0.038 -2.778 0.455", "O -1.856 -1.557 1.586", "O -0.712 -0.489 -0.387", "O 0.025 1.628 2.498", "O 1.781 -2.913 -1.290", "O -3.220 0.584 1.422", "H 0.832 -0.194 -2.675", "H 3.436 1.181 -0.127", "H -2.597 1.126 0.872", "H -1.664 0.834 -2.392", "H 0.398 0.201 2.130", "H 0.738 -2.837 -0.244", "H -1.306 2.704 -0.299", "H -0.426 1.883 1.653", "H 0.811 2.193 2.556", "H 1.830 -2.033 -1.731", "H 2.658 -3.053 -0.898", "H -2.474 -0.722 1.549", "H -4.023 0.482 0.886"], "saddle 2": ["O -2.134 -0.048 2.335", "B -1.071 -0.667 1.758", "O -0.047 -1.198 2.501", "O -0.962 -0.785 0.382", "B -1.785 0.073 -0.637", "O -3.149 0.160 -0.192", "O -1.633 -0.508 -1.928", "O -0.010 3.479 -1.338", "P 0.193 1.996 -0.815", "O 0.941 2.171 0.547", "O 0.936 1.216 -1.841", "O -1.236 1.462 -0.522", "O 0.625 -2.373 -0.499", "O 2.232 0.178 1.495", "O 2.574 -0.761 -1.093", "H -2.788 0.191 1.640", "H -0.186 -1.129 3.458", "H -3.639 -0.650 -0.392", "H -0.736 -0.384 -2.274", "H -0.518 4.071 -0.756", "H 1.440 1.353 0.935", "H 0.248 -2.786 -1.294", "H 2.519 -0.273 0.670", "H 1.430 -1.840 -0.800", "H 3.300 -0.957 -1.703", "H 1.567 -0.417 1.899", "H 2.060 0.001 -1.473", "H -0.171 -1.575 -0.064"], "intermediate 2": ["O -2.348 0.159 2.178", "B -1.277 -0.538 1.730", "O -0.333 -1.074 2.560", "O -1.084 -0.728 0.361", "B -1.802 0.165 -0.802", "O -1.536 -0.484 -2.028", "O -3.177 0.284 -0.447", "O 0.070 3.438 -1.335", "P 0.277 1.950 -0.826", "O 0.945 2.120 0.575", "O 1.046 1.082 -1.764", "O -1.199 1.506 -0.640", "O 0.543 -2.487 -0.337", "O 2.113 0.119 1.636", "O 2.623 -0.899 -0.868", "H -2.941 0.389 1.428", "H -0.526 -0.952 3.503", "H -0.615 -0.355 -2.307", "H -3.676 -0.517 -0.662", "H 0.890 3.952 -1.432", "H 1.412 1.297 0.996", "H 0.215 -2.934 -1.133", "H 2.433 -0.372 0.844", "H 1.375 -2.016 -0.613", "H 3.418 -1.068 -1.395", "H 1.398 -0.430 2.016", "H 2.139 -0.145 -1.295", "H -0.383 -1.458 0.056"], "saddle 3": ["O -2.158 0.075 2.373", "B -1.116 -0.626 1.843", "O -0.110 -1.127 2.633", "O -1.042 -0.827 0.484", "B -1.916 0.320 -0.787", "O -1.652 -0.349 -1.970", "O -3.212 0.348 -0.276", "O 0.170 3.484 -1.216", "P 0.258 1.963 -0.786", "O 1.005 2.103 0.563", "O 0.886 1.068 -1.798", "O -1.227 1.546 -0.491", "O 0.663 -2.570 -0.401", "O 2.209 0.119 1.530", "O 2.640 -0.833 -1.005", "H -2.799 0.318 1.676", "H -0.240 -0.965 3.580", "H -0.747 -0.171 -2.281", "H -3.738 -0.418 -0.550", "H -0.331 3.652 -2.034", "H 1.490 1.264 0.966", "H 0.305 -2.995 -1.196", "H 2.494 -0.356 0.714", "H 1.450 -2.055 -0.708", "H 3.439 -0.927 -1.545", "H 1.531 -0.448 1.953", "H 2.098 -0.109 -1.408", "H -0.351 -1.484 0.138"], "the products' complex": ["O -0.509 -1.892 1.212", "B -1.387 -0.853 0.995", "O -1.225 0.339 1.633", "O -2.438 -1.055 0.127", "B -0.210 -1.056 -2.468", "O -1.285 -1.862 -2.285", "O 0.575 -1.218 -3.568", "O 0.288 2.438 -1.625", "P 1.117 1.121 -1.534", "O 1.742 1.131 -0.106", "O 2.061 0.979 -2.669", "O 0.063 -0.074 -1.502", "O 0.928 0.568 3.210", "O 2.106 -1.032 1.224", "O -1.412 2.733 0.272", "H -0.728 -2.695 0.714", "H -0.438 0.393 2.245", "H -1.792 -1.639 -1.473", "H 1.305 -0.565 -3.580", "H -0.406 2.577 -0.878", "H 1.939 0.239 0.350", "H 1.564 -0.004 2.733", "H 2.809 -1.656 0.987", "H 0.822 0.157 4.082", "H -2.317 2.841 -0.059", "H 1.252 -1.521 1.170", "H -1.413 1.883 0.773", "H -3.010 -0.279 0.021"]}, "run_times": ["search by a learned potential (OrbMol-v2) plus a model of solvation (28 atoms): 721 s on 32 vCPUs (Intel Xeon).", "convergence of saddles, with the descents to their ends, by B3LYP-D4 in C-PCM water, in PySCF, 4 runs (28 atoms): 699 to 814 s each on 8 vCPUs (Intel Xeon).", "relaxation of the lowest candidates by B3LYP-D4 in C-PCM water, in PySCF, 5 runs (28 atoms): 97 to 476 s each on 8 vCPUs (AMD EPYC, Intel Xeon).", "vibrations by B3LYP-D4 in C-PCM water, in PySCF, 8 runs (28 atoms): 501 to 1,049 s each on 32 vCPUs (AMD EPYC, Intel Xeon).", "def2-TZVPD single points in PySCF, in four functionals in SMD water, and in ωB97M-V also in C-PCM and a vacuum, 9 runs (28 atoms): 606 to 938 s each on 8 vCPUs (AMD EPYC, Intel Xeon).", "search by a learned potential (OrbMol-v2) plus a model of solvation, 4 runs (11 to 17 atoms): 87 to 428 s each on 16 vCPUs (AMD EPYC, Intel Xeon).", "relaxation of the lowest candidates by B3LYP-D4 in C-PCM water, in PySCF, 6 runs (7 to 17 atoms): 29 to 276 s each on 4 vCPUs (AMD EPYC, Intel Xeon).", "vibrations by B3LYP-D4 in C-PCM water, in PySCF, 4 runs (7 to 12 atoms): 50 to 234 s each on 4 vCPUs (AMD EPYC).", "vibrations by B3LYP-D4 in C-PCM water, in PySCF, 2 runs (17 atoms): 212 to 213 s each on 16 vCPUs (AMD EPYC).", "def2-TZVPD single points in PySCF, in four functionals in SMD water, and in ωB97M-V also in C-PCM and a vacuum, 6 runs (7 to 17 atoms): 52 to 293 s each on 4 vCPUs (AMD EPYC, Intel Xeon).", "search by a learned potential (OrbMol-v2) plus a model of solvation, 2 runs (7 to 8 atoms): 161 to 184 s each on 4 vCPUs (AMD EPYC)."]}